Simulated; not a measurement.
{"formula": "CePt", "space_group": "Cmcm", "property": "a calculation that gave no result", "of": {"calculation": "magnetocrystalline anisotropy", "settings": {"functional": "r2SCAN", "self-consistent": false}}, "method": {"name": "magnetocrystalline anisotropy, for the crystal as relaxed in r²SCAN", "program": "dft"}, "notes": ["The remaining notes are on the crystal's structure and ground state.", "One compound that might be among its lowest competing phases, Ce₅Pt₄ (structure by analogy, space group Pnma, with 36 atoms in its primitive cell), went uncalculated, so the energy above the hull may be too low.", "r²SCAN leaves the 4f electron of trivalent Ce at the Fermi level, which can make an insulator a metal. A partly filled 4f shell has several states in r²SCAN, and a calculation can end in one that is up to 0.1 eV per atom above the lowest.", "r²SCAN can give a metal moments that are too large, or that the real one lacks, and can choose the wrong order."], "caution": "The crystal's structure or ground state is in some doubt; see the notes after the results.", "structure": {"cell": {"a": 3.899, "b": 11.183, "c": 4.423}, "sites": [["Ce", "4c", 0, 0.1367, 0.25], ["Pt", "4c", 0, 0.4077, 0.25]], "relaxed_in": "r²SCAN", "starting_structure": "a measured one from the Crystallography Open Database"}, "ground_state": {"method": "r²SCAN", "program": "dft", "energy_above_hull_meV_per_atom": 0, "magnetic_order": "ferromagnetic", "kind_of_order_is_decided_in_this_method": false}, "notes_on_the_results": {"notes": ["The anisotropy is not settled, since the spins' response to spin–orbit coupling could not be solved.", "The remaining notes are on the crystal's structure and ground state.", "Learned potentials relaxed some other structures of this formula and put them higher, and DFT didn't calculate them, so one may still be lower.", "The magnetic order is undecided, since the lowest states are too close to rank with confidence.", "Spin–orbit coupling takes the ground state's density of states at the Fermi level from 1.84 to 2.60 per eV per atom. So large a change may come from a sharp peak, and is then unreliable."]}, "run_times": {"this_calculation": ["r²SCAN single point with force-theorem magnetic anisotropy, stopped by an error (4 atoms, 540 k-points, spin-polarised): 39 s on 16 vCPUs (AMD EPYC)."]}}